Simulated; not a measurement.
{"formula": "HgIn2ZrBr6", "space_group": "R3", "property": "refractive index and optical absorption", "method": {"name": "r²SCAN+rVV10 by independent particles, moved to HSE06's gap, without excitons, local fields, phonons or spin–orbit coupling", "program": "dft", "known_error": "In our tests on 54 crystals with direct gaps over 1.2 eV, it missed the refractive index measured below the gap by 3% on average, while Abbe numbers were about a quarter too high, and absorption near the edge was often only half the measured."}, "notes": ["If p, d or f levels of Hg form a band edge, spin–orbit coupling mixes them, which can brighten a weak or forbidden transition, though not one that parity forbids.", "The onsets share the error of HSE06's gap. In our tests on 150 semiconductors to which it gave 1 to 4 eV, HSE06 missed the measured gap by 0.3 eV on average, and was up to about 1 eV too narrow in ionic ones.", "Coordinates of k are in the reciprocal axes of the conventional cell.", "The remaining notes are on the crystal's structure and ground state.", "The gap of a halide in r²SCAN+rVV10 is typically 25 to 35% too narrow, by our tests."], "caution": "Some of these results are doubtful; see the notes after them.", "values": {"refractive_index_at_long_wavelengths": 2.19, "electronic_permittivity": 4.81, "refractive_index_at_589_nm": 2.41, "refractive_index_at_589_nm_by_polarisation": {"across c": 2.38, "along c": 2.49}, "birefringence_at_long_wavelengths": 0.102, "birefringence_at_589_nm": 0.111, "abbe_number": null, "onset_of_direct_absorption_at_1_per_μm_eV": 2.56, "onset_above_band_gap_eV": 0.06, "onset_of_direct_absorption_at_10_per_μm_eV": 2.65, "direct_absorption_at_589_nm_per_μm": 0, "efficiency_of_an_ideal_solar_cell_0.5_μm_thick_by_direct_absorption_percent": 10.0}, "structure": {"cell": {"a": 7.42, "c": 23.278}, "sites": [["Hg", "3a", 0, 0, 0], ["In", "3a", 0, 0, 0.1415], ["In", "3a", 0, 0, 0.671], ["Zr", "3a", 0, 0, 0.5028], ["Br", "9b", 0.0827, 0.3221, 0.4393], ["Br", "9b", 0.0875, 0.7394, 0.237]], "relaxed_in": "r²SCAN+rVV10", "starting_structure": "a calculated one from the Alexandria database"}, "ground_state": {"method": "r²SCAN+rVV10", "program": "dft", "energy_above_hull_meV_per_atom": 93, "magnetic_order": "none"}, "notes_on_the_results": {"notes": ["Every transition is moved up by 0.50 eV, which makes the least direct gap 2.56 eV, as in HSE06. The band gap in HSE06 is 2.50 eV, and without phonons nothing is absorbed between the two.", "The transition across r²SCAN+rVV10's least direct gap, at a point near k = (0.06, 0.03, 0.68), is weak: its Kane energy 2|p|²/m is 0.08 eV, as a mean over polarisations (0.10 across c and 0.05 along c). The first transition at that point whose mean Kane energy is 1 eV or more lies 1.36 eV higher. But absorption is strong just above that gap, so the transition across the least direct gap doesn't describe the edge.", "Up to 10 eV, the mean ε₂, smoothed by 0.1 eV, has 5 peaks, of which the lowest in energy and the most prominent are 3.1 at 2.8 eV, 2.7 at 3.4 eV, 7.5 at 4.5 eV and 7.4 at 4.9 eV.", "The mean index rises by 0.4966 from 656 to 486 nm, for an Abbe number of 2.9, which doesn't count, since the crystal absorbs at or near those wavelengths.", "Sunlight (AM1.5G) offers 6.2 mA/cm² above the band gap of 2.50 eV, of which a film 500 nm thick on a mirror, with no reflection at its front, absorbs 5.0 by direct transitions. With only the radiative loss of a perfect absorber with that gap, a film's efficiency would be 10.0%.", "Spin–orbit coupling, which is left out, narrows the least direct gap by 0.06 eV, and may move the onsets by as much."]}, "run_times": {"this_property": ["HSE06 single point with band energies (10 atoms, 25 k-points, bands at 6 k-points): 42 s on 16 vCPUs (Intel Xeon).", "r²SCAN+rVV10 single point with independent-particle optics (10 atoms, 4×4×4 k-mesh, 118 bands, k·p interpolation between the k-points): 2.3 min on 4 vCPUs (Intel Xeon).", "r²SCAN+rVV10 single point with independent-particle optics (10 atoms, 4×4×4 k-mesh, 1 k-point for the optics, 27 empty bands): 2.5 min on 4 vCPUs (Intel Xeon).", "Together these used 30 vCPU-minutes."]}}